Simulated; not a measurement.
{"formula": "Ge", "space_group": "Fd-3m", "property": "the optical frequencies, with the atoms that move in each", "method": {"name": "lattice dynamics at Γ, starting from the crystal as relaxed in RPBE", "program": "our DFT code", "run_in": "RPBE", "as_run": ["Our DFT code calculated the vibrations at Γ by perturbation theory in RPBE, for the relaxed crystal."], "in_general": "The harmonic frequencies at the zone centre of the primitive cell are calculated in the ground state's own method and magnetic order, for a metal or an insulator. They leave out the longitudinal shift, anharmonicity and the rest of the zone, so they can't show that a crystal is stable. Against 15 or more crystals' measurements, r²SCAN's and HSE06's highest frequency was typically 2 or 3% off, more if soft. Our DFT code gives the force constants, or VASP the forces on displaced atoms, from which our own scripts take them. The scripts impose the crystal's symmetry and the acoustic sum rule, and find the modes."}, "notes": ["Our DFT code calculated the vibrations at Γ by perturbation theory in RPBE, for the relaxed crystal."], "values": {"lowest_optical_vibration_at_Γ_in_cm⁻¹": 267, "highest_vibration_at_Γ_without_the_longitudinal_shift_in_cm⁻¹": 267}, "structure": {"origin_choice": 2, "cell": {"a": 5.816}, "sites": [["Ge", "8a", 0.125, 0.125, 0.125]], "relaxed_in": "RPBE", "starting_structure": "a measured one from the Crystallography Open Database"}, "notes_on_the_results": {"notes": ["Optical vibrations at Γ in cm⁻¹: 267 (×3).", "The root mean square of all the frequencies at Γ, with the three acoustic ones as zero, is 189 cm⁻¹."]}, "run_times": {"this_calculation": ["Our DFT code, RPBE DFPT Γ-point phonons with their ground state (2 atoms, 16×16×16 k-mesh): 18 s on 4 vCPUs (Intel Xeon)."]}}